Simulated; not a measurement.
{"formula": "Pb2ZrTiO6", "space_group": "Cm", "property": "surface energy and band edges", "of": {"face": "(0 1 0)", "termination": "half a plane of O, with Pb2ZrTiO2 at 1.49 Å beneath it as cut"}, "method": {"name": "r²SCAN on a slab, with HSE06 for the band edges that are marked so", "program": "dft", "known_error": "In our tests on ten faces, ionisation energies were on average 0.4 eV off in HSE06 and 0.8 in r²SCAN, and up to 1.1 and 1.7 too low (MgO), and seven faces' affinities 0.3 and 0.4 eV off on average, and up to 0.9 and 1.2; the surface energy is untested."}, "notes": ["The band edges are the crystal's own, and leave out the face's states in the gap.", "The cut leaves half of one plane on each side, and a face that ends in a whole plane can have very different values.", "The cut breaks 12.6 Pb–O (2.47 to 2.69 Å), 4.2 Ti–O (2.37 Å) and 4.2 Zr–O (2.17 Å) bonds per nm², besides 12.6 Pb–O (2.82 to 2.97 Å) contacts, for the two new faces together.", "The slab is bare and stoichiometric. A learned potential (PET-OMat) chose its cut and starting positions, from which r²SCAN relaxed it, with its middle held. A reconstruction may have been missed.", "The remaining notes are on the crystal's structure and ground state.", "In a wide-gap oxide of Ti, V, Nb, Ta, Mo or W, the gap in r²SCAN is typically 0 to 15% below the measured edge of absorption, by our tests.", "With spin–orbit coupling a gap in r²SCAN is usually too narrow, so it needn't be nearer the real one than the gap without."], "caution": "Some of these results are doubtful; see the notes after them.", "values": {"surface_energy_J_per_m2": 1.11, "ionisation_energy_eV": 6.42, "electron_affinity_eV": 3.21, "ionisation_energy_hse06_eV": 6.82, "electron_affinity_hse06_eV": 2.93, "gap_at_face_eV": 2.8, "filled_surface_states_above_valence_top_eV": 0.41, "tensile_surface_stress_averaged_over_directions_N_per_m": 2.1, "outer_atoms_move_out_from_slab_middle_A": {"O": -0.48}}, "structure": {"cell": {"a": 5.962, "b": 5.804, "c": 7.983, "beta": 90.44}, "sites": [["Pb", "2a", 0, 0, 0], ["Pb", "2a", 0.001, 0, 0.5207], ["Zr", "2a", 0.4454, 0, 0.2727], ["Ti", "2a", 0.4693, 0, 0.7731], ["O", "2a", 0.3984, 0, 0.0136], ["O", "2a", 0.4001, 0, 0.5399], ["O", "4b", 0.1559, 0.2506, 0.7797], ["O", "4b", 0.1641, 0.2363, 0.2844]], "relaxed_in": "r²SCAN", "starting_structure": "a calculated one from the Alexandria database", "slab": {"atoms": 60, "thickness_A": 17.4, "surface_cell": {"a": 5.96, "b": 7.98, "gamma": 90.4}}}, "ground_state": {"method": "r²SCAN", "program": "dft", "energy_above_hull_meV_per_atom": 29, "magnetic_order": "none"}, "notes_on_the_results": {"notes": ["Those differ slightly, which adds to the error of any difference between the runs, and can by itself fail a check.", "The values leave out spin–orbit coupling, which takes the crystal's gap from 3.21 to 3.00 eV, and can move both band edges.", "Another cut of this face gives 1.13 J/m².", "The remaining notes are on the crystal's structure and ground state.", "Another structure of this formula, one from the Materials Project in space group P4mm, lies 8 meV per atom below the crystal."]}, "run_times": {"this_property": ["The learned potential PET-OMat, first guess at the structure, which DFT may not use (10 atoms): 7 s on 4 vCPUs (AMD EPYC).", "The learned potential PET-OMat, screening and relaxations of candidate slabs, 6 runs (at most 128 atoms): from 38 s (1 face) to 7.7 min (12 faces) on 16 vCPUs, summing to 15 min.", "r²SCAN single point (30 atoms, 25 k-points, cell with vacuum): 93 s on 4 vCPUs (AMD EPYC).", "r²SCAN single point (30 atoms, 169 k-points, cell with vacuum): 2.8 min on 16 vCPUs (AMD EPYC).", "r²SCAN single point, 8 runs: from 12 s (10 atoms, 100 k-points) to 36 s (40 atoms, 6 k-points, cell with vacuum) on 4 vCPUs (AMD EPYC), summing to 3.1 min.", "r²SCAN single point, 24 runs: from 9 s (20 atoms, 63 k-points) to 6.8 min (100 atoms, 49 k-points, cell with vacuum) on 16 vCPUs (AMD EPYC), summing to 38 min.", "r²SCAN relaxation in a fixed cell, 4 runs (9 k-points, cell with vacuum): from 29 s (40 atoms, 8 steps) to 59 s (60 atoms, 10 steps) on 16 vCPUs (AMD EPYC), summing to 2.7 min.", "r²SCAN single point with band energies, 2 runs (60 atoms, 12 k-points, bands at 29 k-points, cell with vacuum): 64 to 77 s each on 16 vCPUs (AMD EPYC).", "r²SCAN single point with band energies, 2 runs (10 atoms, bands at 1 k-point): 6 s (48 k-points) and 10 s (50 k-points) on 4 vCPUs (AMD EPYC).", "HSE06 single point with band energies (10 atoms, 48 k-points, bands at 1 k-point): 15 s on 16 vCPUs (AMD EPYC).", "HSE06 single point, 2 runs (40 atoms, 6 k-points, cell with vacuum): 38 to 47 s each on 16 vCPUs (AMD EPYC).", "Together these used 17 vCPU-hours.", "These runs were for 11 cuts of its faces together."]}}